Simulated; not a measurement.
{"formula": "Ag2In2GeS6", "space_group": "Cc", "property": "phonon spectrum", "method": {"name": "harmonic phonons by finite displacements in r²SCAN", "program": "The DFT code for the forces and phonopy 4.13 for the interpolation, with our own scripts for the force constants and sums", "known_error": "In our tests of r²SCAN on insulators without moments, the highest optical frequency at Γ, without any longitudinal shift, was typically 1.3% from the measured one (91 crystals) and the entropy at 298 K 1.2% (62), with nine in ten within about 6 and 4%, but one soft polar mode was 30% too low."}, "notes": ["The force constants are from frozen waves at 6 distinct wavevectors, on a superlattice that is at least 14 Å across.", "The LO–TO splitting is from Born charges and ε∞ found by perturbation theory with r²SCAN.", "The sums over the modes are given whether or not the crystal survives to each temperature, and leave out anharmonicity and thermal expansion.", "An instability between the calculated wavevectors could be missed, as could a weak one to a uniform strain.", "The Debye temperature is that of a Debye spectrum with the same mean frequency, and can lie far from the usual one, which rests on the sound waves.", "The dispersion's lines are in the reciprocal axes of the conventional cell, and run from Γ up to the wave that doubles the primitive cell. A point with * is interpolated, which is least sure for the lowest branches, and can make a real mode imaginary. At ζ = 0 the longitudinal modes have their shift for that direction.", "Wavevectors q are in the reciprocal axes of the conventional cell.", "The remaining notes are on the crystal's structure and ground state.", "r²SCAN puts Cu's and Ag's filled d levels too high, so such a compound's gap is typically 0.6 to 1.1 eV too narrow, and can close."], "caution": "The crystal's structure or ground state is in some doubt; see the notes after the results.", "values": {"has_imaginary_modes": false, "highest_frequency_cm-1": 437, "optical_frequencies_at_gamma_cm-1": [33, 34, 36, 40, 45, 48, 49, 51, 53, 54, 57, 59, 60, 67, 71, 74, 76, 81, 90, 94, 98, 105, 109, 114, 114, 123, 141, 146, 148, 160, 163, 175, 182, 190, 196, 206, 209, 215, 218, 261, 262, 273, 276, 280, 285, 288, 292, 296, 298, 302, 303, 310, 311, 313, 314, 379, 389, 391, 393, 400, 417, 418, 429], "frequencies_at_zone_boundary_cm-1": {"q = (0, 0, 1/2)": [24, 24, 27, 27, 36, 36, 43, 43, 48, 48, 52, 52, 57, 57, 60, 60, 66, 66, 76, 76, 84, 84, 94, 94, 109, 109, 118, 118, 134, 134, 143, 143, 164, 164, 178, 178, 197, 197, 208, 208, 217, 217, 261, 261, 276, 276, 288, 288, 292, 292, 298, 298, 304, 304, 312, 312, 314, 314, 385, 385, 391, 391, 416, 416, 424, 424], "q = (1, 0, 0)": [29, 32, 34, 36, 40, 42, 43, 44, 47, 50, 52, 54, 59, 63, 64, 68, 69, 74, 75, 84, 94, 99, 100, 105, 110, 115, 120, 123, 128, 134, 139, 151, 161, 164, 168, 178, 195, 199, 202, 208, 219, 222, 269, 274, 275, 276, 281, 283, 286, 290, 295, 296, 298, 302, 308, 310, 314, 322, 377, 381, 395, 399, 400, 406, 434, 435], "q = (1/2, 1/2, 0)": [30, 33, 36, 37, 38, 40, 44, 46, 47, 48, 53, 56, 57, 60, 62, 65, 69, 71, 74, 76, 90, 96, 104, 106, 113, 119, 121, 123, 135, 139, 146, 150, 165, 165, 172, 174, 194, 197, 203, 204, 217, 218, 261, 271, 276, 279, 280, 282, 288, 290, 295, 296, 298, 306, 309, 310, 313, 320, 377, 381, 393, 399, 402, 416, 426, 437], "q = (1/2, 1/2, 1/2)": [31, 34, 34, 36, 38, 40, 43, 46, 47, 48, 51, 57, 59, 60, 62, 64, 67, 71, 72, 76, 88, 94, 101, 105, 110, 119, 120, 130, 139, 142, 145, 151, 164, 166, 172, 173, 190, 200, 203, 205, 216, 218, 261, 272, 275, 279, 280, 283, 287, 290, 293, 297, 299, 306, 307, 312, 313, 320, 377, 381, 393, 398, 403, 416, 425, 437], "q = (1, 0, 1/2)": [31, 31, 36, 36, 42, 42, 43, 43, 47, 47, 55, 55, 59, 59, 67, 67, 72, 72, 80, 80, 96, 96, 106, 106, 110, 110, 124, 124, 130, 130, 142, 142, 162, 162, 175, 175, 196, 196, 206, 206, 220, 220, 272, 272, 276, 276, 281, 281, 288, 288, 294, 294, 300, 300, 309, 309, 318, 318, 379, 379, 396, 396, 405, 405, 435, 435]}, "dispersion_cm-1": {"(ζ, 0, 0)": {"ζ = 0": [0, 0, 0, 33, 34, 36, 40, 45, 48, 49, 51, 53, 54, 57, 60, 60, 68, 71, 74, 76, 81, 90, 96, 98, 106, 109, 114, 117, 124, 141, 147, 148, 160, 163, 175, 182, 190, 196, 207, 209, 215, 224, 262, 263, 275, 275, 280, 285, 291, 292, 296, 298, 302, 303, 311, 312, 314, 323, 379, 391, 392, 396, 400, 417, 426, 429], "ζ = 1/2*": [20, 25, 33, 34, 39, 39, 44, 45, 47, 48, 52, 52, 58, 59, 61, 67, 69, 70, 74, 79, 85, 98, 100, 103, 108, 110, 115, 119, 129, 133, 142, 149, 160, 163, 176, 176, 191, 198, 205, 208, 217, 223, 267, 268, 274, 276, 281, 284, 289, 290, 295, 298, 301, 303, 309, 312, 313, 323, 378, 385, 393, 398, 400, 412, 431, 432], "ζ = 1": [29, 32, 34, 36, 40, 42, 43, 44, 47, 50, 52, 54, 59, 63, 64, 68, 69, 74, 75, 84, 94, 99, 100, 105, 110, 115, 120, 123, 128, 134, 139, 151, 161, 164, 168, 178, 195, 199, 202, 208, 219, 222, 269, 274, 275, 276, 281, 283, 286, 290, 295, 296, 298, 302, 308, 310, 314, 322, 377, 381, 395, 399, 400, 406, 434, 435]}, "(0, ζ, 0)": {"ζ = 0": [0, 0, 0, 34, 34, 37, 40, 45, 48, 49, 51, 53, 54, 57, 59, 60, 67, 72, 74, 76, 81, 90, 94, 98, 105, 111, 114, 117, 123, 143, 146, 149, 160, 163, 176, 182, 190, 198, 206, 209, 216, 218, 261, 267, 273, 278, 280, 286, 288, 292, 296, 302, 302, 306, 310, 311, 313, 318, 381, 389, 393, 399, 400, 418, 422, 429], "ζ = 1/2*": [30, 33, 34, 36, 39, 40, 44, 45, 48, 49, 53, 57, 58, 61, 62, 68, 70, 72, 73, 78, 91, 95, 101, 103, 110, 116, 120, 125, 134, 143, 146, 152, 164, 166, 171, 176, 192, 199, 201, 205, 217, 217, 264, 270, 276, 277, 279, 283, 287, 290, 295, 297, 298, 308, 308, 310, 313, 319, 377, 380, 396, 399, 403, 411, 431, 433], "ζ = 1": [29, 32, 34, 36, 40, 42, 43, 44, 47, 50, 52, 54, 59, 63, 64, 68, 69, 74, 75, 84, 94, 99, 100, 105, 110, 115, 120, 123, 128, 134, 139, 151, 161, 164, 168, 178, 195, 199, 202, 208, 219, 222, 269, 274, 275, 276, 281, 283, 286, 290, 295, 296, 298, 302, 308, 310, 314, 322, 377, 381, 395, 399, 400, 406, 434, 435]}, "(0, 0, ζ)": {"ζ = 0": [0, 0, 0, 33, 34, 36, 40, 45, 48, 49, 51, 53, 54, 57, 59, 60, 67, 71, 74, 76, 81, 90, 95, 98, 109, 110, 114, 116, 125, 141, 146, 148, 161, 163, 175, 182, 195, 196, 208, 209, 215, 218, 262, 262, 275, 276, 285, 288, 291, 292, 298, 298, 303, 308, 311, 312, 314, 314, 379, 390, 391, 393, 412, 417, 420, 429], "ζ = 1/4*": [13, 14, 26, 32, 33, 36, 38, 45, 47, 49, 52, 53, 55, 58, 60, 60, 66, 70, 75, 75, 82, 88, 94, 96, 109, 110, 116, 117, 127, 139, 144, 146, 162, 163, 176, 181, 196, 196, 208, 208, 216, 217, 261, 262, 275, 276, 286, 289, 290, 292, 298, 298, 304, 307, 311, 312, 314, 314, 381, 389, 391, 391, 414, 417, 421, 427], "ζ = 1/2": [24, 24, 27, 27, 36, 36, 43, 43, 48, 48, 52, 52, 57, 57, 60, 60, 66, 66, 76, 76, 84, 84, 94, 94, 109, 109, 118, 118, 134, 134, 143, 143, 164, 164, 178, 178, 197, 197, 208, 208, 217, 217, 261, 261, 276, 276, 288, 288, 292, 292, 298, 298, 304, 304, 312, 312, 314, 314, 385, 385, 391, 391, 416, 416, 424, 424]}}, "density_of_states": {"bin_width_cm-1": 25, "percent_of_modes": [1, 14, 13, 6, 8, 6, 5, 4, 6, 0, 4, 12, 8, 0, 0, 6, 3, 3]}, "mean_frequency_cm-1": 186, "mean_frequency_by_element_cm-1": {"Ag": 61, "In": 119, "Ge": 217, "S": 244}, "debye_temperature_of_the_mean_frequency_K": 357, "widest_gap_cm-1": 53, "branch_groups": [{"branches": 32, "range_cm-1": [0, 152], "kinetic_energy_percent": {"Ag": 36, "In": 29, "S": 26}}, {"branches": 4, "range_cm-1": [160, 182], "kinetic_energy_percent": {"S": 69, "Ge": 16}}, {"branches": 6, "range_cm-1": [190, 225], "kinetic_energy_percent": {"S": 85}}, {"branches": 16, "range_cm-1": [261, 324], "kinetic_energy_percent": {"S": 86, "In": 13}}, {"branches": 8, "range_cm-1": [377, 437], "kinetic_energy_percent": {"S": 76, "Ge": 24}}], "zero_point_energy_meV_per_atom": 34.6, "vibrational_free_energy_meV_per_atom": {"50 K": 33, "100 K": 28, "200 K": 6, "298 K": -26, "600 K": -167, "1000 K": -413}, "vibrational_entropy_J_per_K_mol_atoms": {"50 K": 6.5, "100 K": 14.6, "200 K": 27.1, "298 K": 35.8, "600 K": 52.4, "1000 K": 65.0}, "isochoric_heat_capacity_J_per_K_mol_atoms": {"50 K": 8.8, "100 K": 14.8, "200 K": 20.8, "298 K": 22.8, "600 K": 24.4, "1000 K": 24.7}, "isochoric_specific_heat_at_298_K_J_per_g_K": 0.353, "mean_on_site_force_constant_N_per_m": {"Ag": 34, "In": 148, "Ge": 286, "S": 134}, "rms_displacement_along_one_axis_at_298_K_Å": {"Ag": 0.183, "In": 0.122, "Ge": 0.102, "S": 0.125}, "rms_displacement_along_one_axis_at_0_K_Å": {"Ag": 0.057, "In": 0.044, "Ge": 0.042, "S": 0.056}, "rms_displacement_by_axis_at_298_K_Å": {"Ag": {"a": 0.18, "b": 0.182, "c": 0.19}, "In": {"a": 0.113, "b": 0.135, "c": 0.111}, "Ge": {"a": 0.097, "b": 0.108, "c": 0.098}, "S": {"a": 0.121, "b": 0.13, "c": 0.125}}}, "structure": {"cell": {"a": 12.338, "b": 7.255, "c": 12.313, "beta": 109.51}, "sites": [["Ag", "4a", 0, 0.0888, 0], ["Ag", "4a", 0.1991, 0.2845, 0.6499], ["In", "4a", 0.0192, 0.4062, 0.3017], ["In", "4a", 0.3398, 0.0652, 0.9984], ["Ge", "4a", 0.2724, 0.235, 0.2431], ["S", "4a", 0.0085, 0.2613, 0.4812], ["S", "4a", 0.1985, 0.0065, 0.8007], ["S", "4a", 0.2005, 0.2579, 0.0542], ["S", "4a", 0.2207, 0.4841, 0.3175], ["S", "4a", 0.3929, 0.2243, 0.6142], ["S", "4a", 0.4608, 0.2405, 0.2961]], "relaxed_in": "r²SCAN", "starting_structure": "a calculated one from the Materials Project"}, "ground_state": {"method": "r²SCAN", "program": "dft", "energy_above_hull_meV_per_atom": 0, "magnetic_order": "none"}, "notes_on_the_results": {"notes": ["The optical frequencies at Γ are without the shift of the longitudinal modes, which takes none above the highest.", "The zone's boundary is listed only where a wave doubles the cell. The softest mode there has 48% of its kinetic energy on Ag, 24% on In and 22% on S. Ag moves furthest.", "The remaining notes are on the crystal's structure and ground state.", "Learned potentials relaxed some other structures of this formula and put them higher, and DFT didn't calculate them, so one may still be lower."]}, "run_times": {"this_property": ["r²SCAN single point, 301 runs: from 17 s (22 atoms, 72 k-points) to 1.7 min (44 atoms, 36 k-points) on 16 vCPUs (AMD EPYC), summing to 4.6 h.", "r²SCAN DFPT permittivity and Born charges with their ground state (22 atoms, 63 k-points, further k-points of its own for the field's response): 2.4 min on 16 vCPUs (AMD EPYC).", "phonopy, phonon spectrum and thermal properties from given force constants (22 atoms): 12 s on 4 vCPUs (Intel Xeon).", "phonopy, phonon density of states from given force constants (22 atoms): 5 s on 4 vCPUs (Intel Xeon).", "phonopy, phonon dispersion from given force constants (22 atoms): 2 s on 4 vCPUs (Intel Xeon).", "Together these used 75 vCPU-hours."]}}